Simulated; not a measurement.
{"formula": "KBr", "space_group": "Fm-3m", "property": "orbital make-up of the electronic states", "method": {"name": "r²SCAN+rVV10, with Löwdin's projections of the states", "program": "our DFT code", "known_error": "In our tests on 61 crystals, our DFT code and VASP agreed within 0.05 eV on a centre and 1 point on a share nine times in ten, but another choice of orbitals often changes a share by 10 to 60% of itself, and typically moves a centre by 0.1 eV, or by 0.3 for an early metal's d and 0.7 for a metal's p."}, "notes": ["Our DFT code projects the states on free atoms' orbitals, made orthogonal by Löwdin's method, and our own script averages over energy, so counts and shares are approximate.", "A shell's centre is the mean energy of the middle 80% of its filled states, over all its element's atoms, and its marks are the means around their 10% and 90% points. Its count includes its share of the bonds, so a formally empty shell has one too.", "Energies are from the valence-band top, and states are counted down to −17 eV. A shell may have gaps between its marks, so its centre is a mean and needn't be a level. Weight in a distant band can pull a mark far out, and the centre too.", "The shares of the highest filled and the lowest empty state are means over any states that are degenerate with them. Those within 0.3 eV can differ, since a flatter band nearby can outweigh that state.", "These states are calculated without spin–orbit coupling, which would split Br 4p.", "The remaining notes are on the crystal's structure and ground state.", "The gap of a halide in r²SCAN+rVV10 is typically 25 to 35% too narrow, by our tests."], "caution": "Some of these results are doubtful; see the notes after them.", "structure": {"cell": {"a": 6.54}, "sites": [["K", "4a", 0, 0, 0], ["Br", "4b", 0.5, 0.5, 0.5]], "relaxed_in": "r²SCAN+rVV10", "starting_structure": "a measured one from the Crystallography Open Database"}, "values": {"filled_shells": {"K 3p": {"electrons_per_atom": 6.0, "centre_eV": -11.42, "lower_mark_eV": -11.6, "upper_mark_eV": -11.3}, "Br 4p": {"electrons_per_atom": 5.8, "centre_eV": -0.5, "lower_mark_eV": -1.0, "upper_mark_eV": -0.2}}, "shares_within_0.3_eV_of_the_valence_band_top_percent": {"Br 4p": 99, "the rest": 1}, "shares_within_0.3_eV_of_the_conduction_band_bottom_percent": {"Br 4p": 2, "the rest": 98}, "shares_of_the_highest_filled_state_percent": {"Br 4p": 99, "the rest": 1}, "shares_of_the_lowest_empty_state_percent": {"the rest": 100}}, "ground_state": {"method": "r²SCAN+rVV10", "program": "our DFT code", "energy_above_hull_meV_per_atom": 0, "magnetic_order": "none"}, "notes_on_the_results": {"notes": ["The highest energy at which K 3p holds most of the states is −11.15 eV, and the next band begins 9.90 eV above that.", "The rest of the states lies in shells that aren't named, such as most elements' outer s, or in no orbital, as between the atoms. At the conduction-band bottom it is so large that the named shells are a poor description. Most metals' empty p shells aren't projected on, so their neighbours' counts and shares take in part of that weight.", "The remaining notes are on the crystal's structure and ground state.", "Learned potentials relaxed some other structures of this formula and put them higher, and DFT didn't calculate them, so one may still be lower."]}, "run_times": {"this_property": ["Our DFT code, r²SCAN+rVV10 single point with density of states (2 atoms, 7×7×7 k-mesh, 15×15×15 k-mesh for the density of states): 5 s on 4 vCPUs (AMD EPYC)."]}}